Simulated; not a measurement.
{"formula": "Ba2IClF2", "space_group": "P4mm", "property": "band gap", "method": {"name": "HSE06, without phonons or spin–orbit coupling, but for the values that name the coupling", "program": "dft"}, "notes": ["The change that spin–orbit coupling makes to the gap is from HSE06 made self-consistent with it."], "structure": {"cell": {"a": 4.455, "c": 8.033}, "sites": [["Ba", "1a", 0, 0, 0], ["Ba", "1b", 0.5, 0.5, 0.3557], ["I", "1a", 0, 0, 0.5596], ["Cl", "1b", 0.5, 0.5, 0.8852], ["F", "2c", 0.5, 0, 0.188]], "relaxed_in": "r²SCAN+rVV10", "starting_structure": "a calculated one, made by putting other elements into a structure from the Materials Project or the Crystallography Open Database and relaxing it with the learned potential PET-OMat"}, "values": {"band_gap_eV": 5.61, "gap_type": "direct", "valence_top_at": "Γ", "conduction_bottom_at": "Γ", "least_direct_gap_eV": 5.61, "band_gap_with_spin_orbit_eV": 5.27, "least_direct_gap_with_spin_orbit_eV": 5.27}, "ground_state": {"method": "r²SCAN+rVV10", "program": "dft", "energy_above_hull_meV_per_atom": 25, "band_gap_eV": 4.95, "band_gap_with_spin_orbit_eV": 4.64, "magnetic_order": "none"}, "notes_on_the_results": {"on_the_method": {"known_error": "In our tests on ten ionic halides to which it gave 4 to 6 eV, HSE06 was 1.1 to 2.6 eV narrower than the measured band gap."}}, "run_times": {"this_property": ["HSE06 single point with band energies (6 atoms, 75 k-points, bands at 3 k-points): 12 s on 16 vCPUs (Intel Xeon).", "HSE06 single point (6 atoms, 32 k-points): 5 s on 16 vCPUs (AMD EPYC).", "HSE06+SOC single point (6 atoms, 32 k-points): 24 s on 16 vCPUs (AMD EPYC).", "Together these used 11 vCPU-minutes."]}}